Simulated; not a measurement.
{"formula": "MgInGaO4", "space_group": "Imma", "property": "refractive index and optical absorption", "method": {"name": "r²SCAN by independent particles, moved to HSE06's gap, without excitons, local fields, phonons or spin–orbit coupling", "program": "dft", "known_error": "In our tests on 54 crystals with direct gaps over 1.2 eV, it missed the refractive index measured below the gap by 3% on average, while Abbe numbers were about a quarter too high, and absorption near the edge was often only half the measured."}, "notes": ["The onsets share the error of HSE06's gap. In our tests on 31 oxides and halides of Zn, Cd, Ga, In, Ge, Sn or Sb, HSE06's gap was nearly always narrower than the measured one, by 0.55 eV on average.", "The remaining notes are on the crystal's structure and ground state.", "The gap in r²SCAN is typically 20 to 30% too narrow, by our tests."], "values": {"refractive_index_at_long_wavelengths": 1.86, "electronic_permittivity": 3.46, "refractive_index_at_589_nm": 1.9, "refractive_index_at_589_nm_by_polarisation": {"along a": 1.88, "along b": 1.9, "along c": 1.9}, "birefringence_at_long_wavelengths": 0.018, "birefringence_at_589_nm": 0.017, "abbe_number": 34, "onset_of_direct_absorption_at_1_per_μm_eV": 3.99, "onset_above_band_gap_eV": 0.31, "onset_of_direct_absorption_at_10_per_μm_eV": 4.83, "direct_absorption_at_589_nm_per_μm": 0, "efficiency_of_an_ideal_solar_cell_0.5_μm_thick_by_direct_absorption_percent": 0.0}, "structure": {"cell": {"a": 6.024, "b": 6.141, "c": 8.542}, "sites": [["Mg", "4c", 0.25, 0.25, 0.25], ["In", "4a", 0, 0, 0], ["Ga", "4e", 0, 0.25, 0.6297], ["O", "8h", 0, 0.0083, 0.2512], ["O", "8i", 0.2487, 0.25, 0.4946]], "relaxed_in": "r²SCAN", "starting_structure": "a calculated one from the Alexandria database"}, "ground_state": {"method": "r²SCAN", "program": "dft", "energy_above_hull_meV_per_atom": 41, "magnetic_order": "none"}, "notes_on_the_results": {"notes": ["Every transition is moved up by 1.00 eV, which makes the least direct gap 3.68 eV, as in HSE06. That is also its band gap.", "The transition across r²SCAN's least direct gap, at Γ, is forbidden or nearly so: its Kane energy 2|p|²/m is under 0.01 eV. The first transition at that point whose mean Kane energy is 1 eV or more lies 0.25 eV higher.", "Direct absorption that is under 1 per μm, but can still matter in a thick piece, begins at the least direct gap of 3.68 eV.", "Some polarisation reaches 1 per μm at 3.93 eV, and at 4.23 eV all of them do, a spread of 0.30 eV. By axis, it is first reached at 3.93 eV along a, 4.23 eV along b and 4.18 eV along c.", "Up to 11 eV, the mean ε₂, smoothed by 0.1 eV, has peaks of 2.7 at 8.6 eV and 3.6 at 10.5 eV."]}, "run_times": {"this_property": ["HSE06 single point with band energies (14 atoms, 4×4×4 k-mesh, bands at 1 k-point): 14 s on 16 vCPUs (AMD EPYC).", "r²SCAN single point with independent-particle optics (14 atoms, 5×5×5 k-mesh, 98 bands, k·p interpolation between the k-points): 51 s on 4 vCPUs (AMD EPYC).", "r²SCAN single point with independent-particle optics (14 atoms, 5×5×5 k-mesh, 1 k-point for the optics, 22 empty bands): 15 s on 4 vCPUs (AMD EPYC).", "Together these used 8.1 vCPU-minutes."]}}